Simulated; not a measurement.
{"formula": "Ba2MgWO6", "space_group": "Fm-3m", "property": "point defect", "of": {"defect": "K on Ba's site"}, "method": {"name": "DD-RSH-CAM supercell at one k-point, with the atoms held where r²SCAN left them after a search in PBEsol (or, for a state with two separate holes, where PBEsol+U then moved them), and corrected for its size", "program": "VASP 6.6.1, with our DFT code for the band gap and the permittivities, and pydefect 0.10.1 for the correction", "known_error": "Four deep acceptors' levels were 0.4 to 1.2 eV deeper than measured. No level for a second hole on a separate O was checked against measurement."}, "notes": ["Charges from +1 to −1 were calculated, in a supercell of 60 atoms whose images lie 9.9 Å apart. There, at one mean-value k-point, away from Γ, VASP relaxed nine defect structures with PBEsol, and then, with r²SCAN, the best at each charge that the defect held. A relaxation stops, often at its first step in the second functional, once it is predicted to gain under 4 meV more in the first or 8 meV in the second, and that gain is counted. One that runs out of steps may have up to 50 meV left. The size correction (after Kumagai and Oba) uses a static permittivity of 21.", "The remaining notes are on the crystal's structure and ground state.", "In a wide-gap oxide of Ti, V, Nb, Ta, Mo or W, the gap in r²SCAN is typically 0 to 15% below the measured edge of absorption, by our tests."], "caution": "Some of these results are doubtful; see the notes after them.", "structure": {"cell": {"a": 8.113}, "sites": [["Ba", "8c", 0.25, 0.25, 0.25], ["Mg", "4a", 0, 0, 0], ["W", "4b", 0.5, 0.5, 0.5], ["O", "24e", 0.262, 0, 0]], "relaxed_in": "r²SCAN", "starting_structure": "a measured one from the Crystallography Open Database"}, "values": {"host_band_gap_eV": 5.53, "stable_charges": [1, 0, -1], "further_charges_may_be_stable": true, "transition_levels": [{"charges": "+1/0", "above_valence_band_eV": 1.44, "below_conduction_band_eV": 4.09}, {"charges": "0/-1", "above_valence_band_eV": 1.63, "below_conduction_band_eV": 3.9}]}, "ground_state": {"method": "r²SCAN", "program": "our DFT code", "energy_above_hull_meV_per_atom": 0, "magnetic_order": "none"}, "notes_on_the_results": {"notes": ["VASP then ran DD-RSH-CAM on three of the defect's structures and on the perfect cell, with the atoms held. Those are the states that were stable in r²SCAN or might become so, and the hybrid hasn't tested any other charge. The valence-band top is the perfect cell's highest level, moved by r²SCAN's step from its k-point to the true top, and the gap of 5.5 eV is DD-RSH-CAM's by our DFT code. These values leave out spin–orbit coupling, which narrows the ground state's gap by 0.03 eV. DD-RSH-CAM's share of exact exchange falls from 100% at short range to 24% at long range, which is the inverse of the crystal's electronic permittivity, and is half way between at 0.3 Å. Where a band edge is made of d levels whose shell isn't full, DD-RSH-CAM's gap can be far too wide: by 1 to 3 eV in the monoxides from MnO to NiO (Liu et al., 2020, J. Phys.: Condens. Matter 32, 015502). In our tests it is 0.7 eV too wide in TiO₂, whose shell is empty, and in LiCoO₂, whose cobalt has no moment, it is 6.5 eV where HSE06 gives 4.2.", "At a charge of +1, DD-RSH-CAM was also run on a state with two holes on separate O atoms and parallel spins, which PBEsol and r²SCAN seldom keep. For its structure, VASP relaxed the state at a charge of 0 in PBEsol with a Hubbard U of 7 eV on O's 2p shell. It then started a second hole on each of two likely O atoms nearby, in turn, and kept the lowest result. The atoms' moves as that hole settled were added to the structure that the hybrid has at 0, and the atoms were held there. No energy here includes the U. With its holes 5.7 Å apart, and both 2.9 Å from the defect, it lies 0.41 eV below the search's own state at a charge of +1, and so is the one that counts. The search's state has no spin, and holds both holes in an O–O bond of 1.54 Å, a peroxide. The search may have missed a peroxide on another pair of O atoms that is lower than either state. That would put the second hole's level further above the valence-band top, and could leave the charge between the two levels unstable. The separate holes were calculated on no other pair of O atoms, nor with opposed spins, so a state with two holes may lie lower than any here. Nor was a third hole started on a further O, which might add a level.", "As the Fermi level rises through the gap, the defect's charge goes from +1 to 0, then −1. (+1/0) lies 1.44 eV above the valence-band top and 4.09 eV below the conduction-band bottom. (0/−1) lies 1.63 eV above the valence-band top and 3.90 eV below the conduction-band bottom.", "Counting from the valence-band top, the study from r²SCAN's energies, in HSE06's gap of 4.3 eV, has (0/−1) at 0.79 eV. That puts (0/−1) 3.53 eV below HSE06's conduction-band bottom. That study's energy at a charge of 0 isn't plain r²SCAN's, whose self-interaction tends to spread a carrier. The trapped hole's energy is taken from its orbital, as calculated in the same structure without that carrier.", "At a charge of −1, it has 12 O at 2.90 Å, 4 Mg at 3.49 Å and 4 W at 3.49 Å, where Ba had 12 O at 2.87 Å, 4 Mg at 3.51 Å and 4 W at 3.51 Å. At a charge of 0, with one unpaired electron and 74% of the atoms' spin on one O, it has 12 O at 2.86 to 2.92 Å, 1 Mg at 3.46 Å and 3 W at 3.48 Å, where Ba had 12 O at 2.87 Å, 1 Mg at 3.51 Å and 3 W at 3.51 Å. At a charge of +1, with two unpaired electrons and 76% of the atoms' spin on two O, it has 12 O at 2.84 to 2.91 Å, where Ba had 12 O at 2.87 Å.", "At a charge of +1, DD-RSH-CAM leaves a force of 1.1 eV/Å, net of any in the perfect cell, on an atom, so that state might gain up to some tenths of an eV by relaxing. With self-interaction taken out, the study in r²SCAN traps a hole 0.79 eV from the valence-band top, at a charge of 0. Methods can differ by half an eV or more on such a carrier, even on one structure.", "Except in the state with two separate holes, each charge's spin was chosen at a k-point that splits degenerate levels, and in PBEsol unless another came close there, so a higher one may be the true one. Only the nearest neighbours are listed, so longer bonds may be left out.", "The charge 0 is stable by only 0.09 eV, which is within this method's error, so it may not be stable at all. In the study in r²SCAN, the defect traps its first hole 0.32 eV more deeply than the perfect crystal does, and in the hybrid it binds its second 0.19 eV less deeply than its first. So the last hole at a charge of +1 may be bound hardly more deeply, if at all, than one that traps itself in the perfect crystal: it may belong or pass to the host, and that charge may not be stable."]}, "run_times": {"this_property": ["Our DFT code, r²SCAN DFPT permittivity and Born charges with their ground state (10 atoms, 4×4×4 k-mesh, further k-points of its own for the field's response): 10 s on 4 vCPUs (AMD EPYC).", "Our DFT code, RPA@r²SCAN dielectric matrix at one q-point with its ground state (10 atoms, 4 k-points, 1,198 empty bands, 150 eV screening cutoff): 9 s on 16 vCPUs (AMD EPYC).", "Our DFT code, DD-RSH-CAM single point (10 atoms, 4×4×4 k-mesh): 16 s on 16 vCPUs (AMD EPYC).", "Our DFT code, HSE06 single point (10 atoms, 4×4×4 k-mesh): 11 s on 16 vCPUs (AMD EPYC).", "Our DFT code, r²SCAN single point with band energies (10 atoms, 5×5×5 k-mesh, bands at 4 k-points): 7 s on 4 vCPUs (Intel Xeon Platinum 8488C).", "Our DFT code, r²SCAN DFPT Γ-point phonons, permittivity and Born charges with their ground state (10 atoms, 4×4×4 k-mesh, further k-points of its own for the field's response): 27 s on 4 vCPUs (AMD EPYC).", "pydefect, finite-size charge corrections, 17 runs: 2 to 4 s each on 4 vCPUs (AMD EPYC), summing to 45 s.", "Its runs, timed or not, include those on the perfect crystal, and the semilocal search for the defect's structures."]}}